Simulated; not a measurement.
{"formula": "Na2MgSi5O12", "space_group": "P2/c", "property": "dielectric response", "method": {"name": "r²SCAN perturbation theory, at 0 K", "program": "dft", "known_error": "In our tests against measurements, in r²SCAN, electronic permittivities of main-group and closed-shell compounds were typically 4% too high (65 crystals), and static ones under 20 were 4% off (85, mostly measured at room temperature)."}, "notes": ["The indices and the reflectance, at normal incidence, hold well below the gap and above the vibrations, and the polarisability is by Clausius and Mossotti's relation. A single permittivity is a mean over directions, and the single index and the reflectance follow from the mean electronic permittivity. The principal indices are listed lowest first, and the birefringence is their spread.", "Tensors have x along a and y in the plane of a and b, and a Born tensor is that of the atom at its site's listed position, with a row for each direction of the field. An element's sites are numbered in the structure's order.", "The listed frequencies are harmonic, at Γ and transverse, with each degenerate set given once. Stability away from Γ wasn't calculated.", "The remaining notes are on the crystal's structure and ground state.", "The gap in r²SCAN is typically 20 to 30% too narrow, by our tests."], "values": {"static_permittivity": 7.09, "electronic_permittivity": 2.72, "ionic_permittivity": 4.37, "refractive_index": 1.65, "principal_refractive_indices": [1.645, 1.649, 1.658], "birefringence": 0.013, "reflectance_below_the_gap": 0.06, "electronic_polarisability_Å3_per_formula_unit": 17.7, "static_permittivity_tensor": [[7.38, 0, 0.33], [0, 6.49, 0], [0.33, 0, 7.41]], "electronic_permittivity_tensor": [[2.73, 0, -0.02], [0, 2.72, 0], [-0.02, 0, 2.72]], "born_charges_e": [{"site": "Na1", "mean": 1.07, "tensor": [[1.11, 0, 0.02], [0, 1.02, 0], [0.02, 0, 1.08]]}, {"site": "Na2", "mean": 1.11, "tensor": [[1.07, 0, -0.01], [0, 1.13, 0], [-0.02, 0, 1.14]]}, {"site": "Mg", "mean": 2.14, "tensor": [[2.08, 0, 0.03], [0, 2.16, 0], [0.05, 0, 2.17]]}, {"site": "Si1", "mean": 4.01, "tensor": [[3.64, 0, -0.03], [0, 3.98, 0], [-0.04, 0, 4.43]]}, {"site": "Si2", "mean": 3.27, "tensor": [[3.52, -0.12, 0.05], [-0.08, 3.31, -0.17], [-0.02, -0.24, 2.97]]}, {"site": "Si3", "mean": 3.31, "tensor": [[3.52, -0.19, -0.21], [-0.05, 3.25, -0.13], [-0.13, -0.4, 3.16]]}, {"site": "O1", "mean": -1.83, "tensor": [[-2.51, 0.79, -0.01], [0.7, -1.65, 0.03], [-0.06, 0.07, -1.32]]}, {"site": "O2", "mean": -1.7, "tensor": [[-1.47, -0.07, 0.01], [-0.07, -2.11, -0.34], [-0.01, -0.35, -1.52]]}, {"site": "O3", "mean": -1.8, "tensor": [[-1.81, 0.11, 0.38], [0.16, -1.36, -0.01], [0.34, 0.13, -2.25]]}, {"site": "O4", "mean": -1.83, "tensor": [[-1.58, 0.33, -0.2], [0.3, -1.66, 0.35], [-0.12, 0.44, -2.26]]}, {"site": "O5", "mean": -1.83, "tensor": [[-1.4, -0.17, -0.07], [-0.12, -2.31, -0.65], [-0.07, -0.67, -1.78]]}, {"site": "O6", "mean": -1.76, "tensor": [[-2.22, 0.68, 0.05], [0.63, -1.62, -0.01], [0.06, -0.07, -1.42]]}], "infrared_active_frequencies_cm-1": [122, 125, 140, 157, 175, 200, 209, 232, 232, 240, 250, 254, 278, 280, 301, 306, 314, 327, 331, 345, 357, 357, 374, 381, 396, 410, 417, 435, 442, 449, 454, 486, 495, 495, 504, 531, 564, 582, 588, 593, 600, 667, 700, 758, 763, 858, 871, 909, 969, 981, 993, 1002, 1054, 1065, 1068, 1084, 1162], "permittivity_that_each_adds": [0.37, 0.06, 0.0, 0.04, 0.1, 0.0, 0.07, 0.06, 0.32, 0.01, 0.06, 0.09, 0.03, 0.0, 0.05, 0.0, 0.1, 0.08, 0.28, 0.01, 0.01, 0.02, 0.01, 0.15, 0.03, 0.05, 0.0, 0.43, 0.04, 0.0, 0.13, 0.07, 0.01, 0.11, 0.24, 0.06, 0.16, 0.01, 0.0, 0.15, 0.22, 0.0, 0.01, 0.01, 0.01, 0.03, 0.22, 0.03, 0.05, 0.02, 0.17, 0.03, 0.03, 0.01, 0.1, 0.02, 0.01], "other_optical_frequencies_cm-1": [80, 119, 146, 154, 161, 168, 179, 204, 205, 211, 216, 231, 235, 245, 254, 268, 293, 300, 307, 307, 326, 339, 344, 356, 365, 372, 386, 390, 398, 404, 435, 444, 454, 463, 466, 508, 525, 533, 561, 571, 584, 591, 592, 648, 694, 721, 767, 774, 863, 871, 903, 963, 983, 992, 1000, 1035, 1057, 1057, 1091, 1123], "highest_polar_longitudinal_frequency_cm-1": 1193}, "structure": {"cell": {"a": 5.272, "b": 8.629, "c": 9.236, "beta": 104.62}, "sites": [["Na", "2e", 0, 0.052, 0.25], ["Na", "2f", 0.5, 0.4571, 0.25], ["Mg", "2e", 0, 0.6553, 0.25], ["Si", "2f", 0.5, 0.8469, 0.25], ["Si", "4g", 0.1989, 0.3351, 0.4628], ["Si", "4g", 0.3182, 0.1515, 0.0448], ["O", "4g", 0.0854, 0.2472, 0.0924], ["O", "4g", 0.1929, 0.4942, 0.9018], ["O", "4g", 0.2606, 0.1558, 0.8621], ["O", "4g", 0.3004, 0.307, 0.6439], ["O", "4g", 0.3168, 0.0151, 0.6243], ["O", "4g", 0.3994, 0.2336, 0.3872]], "relaxed_in": "r²SCAN", "starting_structure": "a measured one from the Crystallography Open Database"}, "ground_state": {"method": "r²SCAN", "program": "dft", "energy_above_hull_meV_per_atom": 13, "magnetic_order": "none"}, "notes_on_the_results": {"notes": ["Of the 4.37 that the ions add to the mean permittivity, 0.43 comes from the vibration at 435 cm⁻¹ (kinetic energy 54% O, 29% Si and 17% Mg) and 0.37 from that at 122 cm⁻¹ (87% Na). The polar vibrations' mean frequency, weighted by what each adds and taken over inverse squares, is 271 cm⁻¹.", "The lowest optical vibration's kinetic energy is 46% O, 33% Na and 17% Si, and the highest one's 61% O and 39% Si.", "The structure's symmetry forbids piezoelectricity."]}, "run_times": {"this_property": ["r²SCAN DFPT Γ-point phonons, permittivity and Born charges with their ground state (40 atoms, 24 k-points, further k-points of its own for the field's response): 1.7 min on 16 vCPUs (AMD EPYC)."]}}